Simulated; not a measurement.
{"formula": "SrHfTeO6", "space_group": "P-31c", "property": "effective masses", "method": {"name": "r²SCAN without spin–orbit coupling or phonons, as the bare bands' conductivity masses, averaged over each edge's carriers at 300 K", "program": "The DFT code and BoltzTraP2 26.3.1", "known_error": "We have no test on bands as narrow as its holes', whose masses depend strongly on the functional, and whose real carriers often hop as small polarons, while in our tests the electrons' masses of 12 semiconductors were 8% off HSE06's."}, "notes": ["A carrier's mass is the harmonic mean over directions.", "The distance to the next band is the least at one k-point, among the states within 0.1 eV of the edge.", "The remaining notes are on the crystal's structure and ground state.", "The gap in r²SCAN is typically 20 to 30% too narrow, by our tests."], "values": {"electron_mass_mₑ": 0.68, "electron_masses_by_direction_mₑ": {"in the ab plane": 0.52, "along c": 1.7}, "electron_density_of_states_mass_mₑ": 0.73, "effective_density_of_conduction_states_at_300_K_per_cm3": 1.6e+19, "conduction_bottom_at": "Γ", "distance_to_the_next_conduction_band_eV": 0.09, "hole_mass_mₑ": 4.5, "hole_masses_by_direction_mₑ": {"in the ab plane": 3.9, "along c": 6.6}, "hole_density_of_states_mass_mₑ": 7.2, "effective_density_of_valence_states_at_300_K_per_cm3": 4.9e+20, "valence_top_at": "M", "distance_to_the_next_valence_band_eV": 0.0}, "structure": {"cell": {"a": 5.388, "c": 10.554}, "sites": [["Sr", "2b", 0, 0, 0], ["Hf", "2c", "1/3", "2/3", 0.25], ["Te", "2d", "2/3", "1/3", 0.25], ["O", "12i", 0.0217, 0.3886, 0.6468]], "relaxed_in": "r²SCAN", "starting_structure": "a calculated one from the Alexandria database"}, "ground_state": {"method": "r²SCAN", "program": "dft", "energy_above_hull_meV_per_atom": 12, "magnetic_order": "none"}, "run_times": {"this_property": ["r²SCAN single point with band energies (18 atoms, 48 k-points, bands at 35 k-points): 14 s on 4 vCPUs (AMD EPYC).", "r²SCAN single point with band energies, 4 runs (18 atoms, 48 k-points): from 11 s (bands at 108 k-points) to 29 s (bands at 320 k-points) on 16 vCPUs (AMD EPYC), summing to 82 s.", "BoltzTraP2, band interpolation and Boltzmann transport (18 atoms, 8 bands, 279 irreducible k-points): 5 s on 4 vCPUs (Intel Xeon).", "Together these used 23 vCPU-minutes."]}}